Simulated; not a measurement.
{"formula": "InAlAs2", "space_group": "R3m", "property": "spin–orbit splittings at the band edges", "method": {"name": "r²SCAN with spin–orbit coupling", "program": "dft", "known_error": "In our tests on 11 semiconductors with no atom heavier than tellurium, r²SCAN's split-off energies were typically 5% under the measured ones (in Carrier and Wei, arXiv:cond-mat/0403409), while its gaps are usually too narrow, and its spin splittings have had only one test against measurement (Sakano et al., arXiv:1205.3005)."}, "notes": ["The bands, and so the gap, were made self-consistent with spin–orbit coupling, with no atom moved."], "caution": "The crystal's structure or ground state is in some doubt; see the notes after the results.", "values": {"r²SCAN_gap_without_the_coupling_eV": 1.12, "r²SCAN_gap_with_the_coupling_eV": 1.02, "valence_top_at": "Γ", "conduction_bottom_at": "Γ", "valence_split_off_energy_eV": 0.32, "valence_spin_splitting_meV": 0, "valence_spin_splitting_coefficient_α_eV_Å": "under 0.05", "conduction_spin_splitting_meV": 0, "conduction_spin_splitting_coefficient_α_eV_Å": "under 0.05"}, "structure": {"cell": {"a": 4.149, "c": 20.368}, "sites": [["In", "3a", 0, 0, 0], ["Al", "3a", 0, 0, 0.4989], ["As", "3a", 0, 0, 0.1293], ["As", "3a", 0, 0, 0.6186]], "relaxed_in": "r²SCAN+rVV10", "starting_structure": "a guess, made by putting other elements into another crystal's structure, and relaxing or resizing it with learned potentials"}, "ground_state": {"method": "r²SCAN+rVV10", "program": "dft", "energy_above_hull_meV_per_atom": 25, "magnetic_order": "none"}, "notes_on_the_results": {"notes": ["Without the coupling, the valence edge at Γ has three levels within 289 meV. With it, the second pair of levels there lies 144 meV lower than the first, and the third 487 meV lower. That fits one threefold level which the crystal field has split, with a split-off energy of 321 meV, though the levels' orbitals weren't examined.", "Without the coupling, the conduction edge isn't a threefold level that lies clear of the other bands, so it gets no split-off energy.", "Spins at the valence edge: the band's two branches lie within 1 meV of each other. Near Γ they have no splitting that is linear in k, or one with a coefficient under 0.05 eV Å.", "Spins at the conduction edge: the band's two branches lie within 1 meV of each other. Near Γ they have no splitting that is linear in k, or one with a coefficient under 0.05 eV Å.", "The remaining notes are on the crystal's structure and ground state.", "The crystal lies 25 meV per atom above another structure of this formula, one from Alexandria in space group I-42d.", "At its size, the gap in r²SCAN+rVV10 is typically 20 to 40% too narrow, by our tests, and can be under half the real one."]}, "run_times": {"this_property": ["r²SCAN single point, 2 runs (4 atoms): 5 s (108 k-points) and 5 s (392 k-points) on 4 vCPUs (AMD EPYC).", "r²SCAN single point with band energies, 2 runs (4 atoms, 108 k-points): 5 s (bands at 68 k-points) and 6 s (bands at 3 k-points) on 4 vCPUs (AMD EPYC).", "r²SCAN+SOC single point with band energies (4 atoms, 108 k-points, with a search for the band edges over many further k-points): 8 s on 16 vCPUs (AMD EPYC).", "Together these used 3.5 vCPU-minutes."]}}